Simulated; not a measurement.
{"formula": "Fe4O3F5", "space_group": "P-1", "property": "magnetic ground state among collinear orders", "method": {"name": "r²SCAN+U (U = 2.5 eV on Fe)", "program": "dft", "known_error": "On oxides and halides with a U in our tests, it told rightly whether a magnet has a net moment or is an antiferromagnet in 158 of 184, missed measured ordered moments by 0.3 μB on average, and gave an order to 10 of 11 that really have none. Its competing phases and elements may have used any of our builds. Put on one zero, their energies agreed within 0.13 meV per atom in nine of ten, but about one magnetic run in fifty ended in another state."}, "notes": ["The moments are spins alone, and a site's is that within a sphere whose radius is about 0.4 of its atom's shortest bond.", "A label such as Fe1 counts that element's sites, in the structure's order.", "In our tests on five chlorides and bromides, the gap in r²SCAN with a U was up to 1.5 eV too narrow. We have tested no fluoride, whose gap may be several eV too narrow."], "caution": "Some of these results are doubtful; see the notes after them.", "values": {"magnetic_order": "ferrimagnetic", "kind_of_order_is_decided_in_this_method": true, "net_moment_μB_per_formula_unit": 1.0, "magnetisation_T": 0.086, "site_moments_μB": {"Fe1": -3.32, "Fe2": -3.38, "Fe3": -3.85, "Fe4": 3.84, "Fe5": 3.91, "O2": 0.07, "O3": 0.27, "F2": -0.05, "F4": 0.05, "F5": 0.08}, "list_of_orders": [{"order": "the ground state's order (spins opposed in none of the Fe5–Fe5 pairs at 2.91 Å, none of the Fe2–Fe3 pairs at 2.96 Å, none of the Fe4–Fe5 pairs at 3.08 Å, all of the Fe3–Fe5 pairs at 3.43 Å, all of the Fe3–Fe4 pairs at 3.46 Å, all of the Fe3–Fe5 pairs at 3.57 Å and all of the Fe2–Fe4 pairs at 3.77 Å)", "energy_meV_per_magnetic_atom": -161}, {"order": "spins opposed in none of the Fe5–Fe5 pairs at 2.91 Å, all of the Fe2–Fe3 pairs at 2.96 Å, none of the Fe4–Fe5 pairs at 3.08 Å, all of the Fe3–Fe5 pairs at 3.43 Å, all of the Fe3–Fe4 pairs at 3.46 Å, all of the Fe3–Fe5 pairs at 3.57 Å and none of the Fe2–Fe4 pairs at 3.77 Å", "energy_meV_per_magnetic_atom": -143}, {"order": "spins opposed in none of the Fe5–Fe5 pairs at 2.91 Å, all of the Fe2–Fe3 pairs at 2.96 Å, all of the Fe4–Fe5 pairs at 3.08 Å, all of the Fe3–Fe5 pairs at 3.43 Å, all of the Fe3–Fe4 pairs at 3.46 Å, all of the Fe3–Fe5 pairs at 3.57 Å and all of the Fe2–Fe4 pairs at 3.77 Å", "energy_meV_per_magnetic_atom": -135}, {"order": "spins opposed in all of the Fe5–Fe5 pairs at 2.91 Å, none of the Fe2–Fe3 pairs at 2.96 Å, half of the Fe4–Fe5 pairs at 3.08 Å, half of the Fe3–Fe5 pairs at 3.43 Å, all of the Fe3–Fe4 pairs at 3.46 Å, half of the Fe3–Fe5 pairs at 3.57 Å and all of the Fe2–Fe4 pairs at 3.77 Å", "energy_meV_per_magnetic_atom": -130}, {"order": "parallel spins", "energy_meV_per_magnetic_atom": 0}]}, "structure": {"cell": {"a": 4.663, "b": 7.683, "c": 7.839, "alpha": 105.33, "beta": 90.08, "gamma": 90.61}, "sites": [["Fe", "1a", 0, 0, 0], ["Fe", "1g", 0, 0.5, 0.5], ["Fe", "2i", 0.0471, 0.2611, 0.7398], ["Fe", "2i", 0.4415, 0.1334, 0.3604], ["Fe", "2i", 0.4811, 0.3663, 0.0997], ["O", "2i", 0.1956, 0.277, 0.5219], ["O", "2i", 0.2974, 0.4097, 0.8985], ["O", "2i", 0.2961, 0.154, 0.1411], ["F", "2i", 0.2028, 0.7723, 0.0524], ["F", "2i", 0.2128, 0.0269, 0.7541], ["F", "2i", 0.2155, 0.5343, 0.2722], ["F", "2i", 0.2991, 0.9001, 0.4011], ["F", "2i", 0.3051, 0.6628, 0.6714]], "relaxed_in": "r²SCAN+U (U = 2.5 eV on Fe)", "starting_structure": "a calculated one from the Materials Project"}, "ground_state": {"method": "r²SCAN+U", "program": "dft", "energy_above_hull_meV_per_atom": 34}, "notes_on_the_results": {"notes": ["By their coarse meshes of k-points, the list's energies can be several meV off.", "Spins are parallel out to 3.22 Å, and opposed in all of the Fe3–Fe5 pairs at 3.38 Å and in all of the Fe1–Fe4 pairs at 3.42 Å.", "This is the lowest state found from 63 collinear starts. The list's distances and energies, per Fe, are from rougher runs with fewer k-points, on the structure relaxed from parallel spins. With the two compared states relaxed and with the full k-points, this state lies 171 meV per Fe below parallel spins. The list leaves out further states, from −131 up.", "The electrons with a U may settle in several states, and this is the lowest that a search found in this cell."]}}